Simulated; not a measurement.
{"formula": "RbZnBe3F9", "space_group": "P-6c2", "property": "Seebeck coefficient against doping and temperature", "of": {"carriers": "holes"}, "method": {"name": "Boltzmann equation at a constant relaxation time, on HSE06's bands with spin–orbit coupling, as our own script fitted them to its levels and r²SCAN's", "program": "The DFT code and BoltzTraP2 26.3.1", "known_error": "In our only tests with gaps over 1 eV in r²SCAN, on three oxides and TiCoSb, whose gaps reach 2.2 eV, it fell short of all 14 measured coefficients, typically by a third. Our checks add no k-points between the lines that a note describes, so a value can occasionally be off by several times what they show, above all where many bands cross near an edge, as in a supercell."}, "notes": ["Each mass is that of one parabolic band with as many holes and the same conductivity or Seebeck coefficient.", "While one sign of carrier conducts, the coefficient depends on how the relaxation time changes with energy, and not on its length. The second set of values has scattering in proportion to the density of states, which in doped crystals missed measurements by more, nearly always falling short, and sometimes had the wrong sign.", "Doping only moves the Fermi level in the static crystal's bands, which is crude at 10²¹ per cm³. Phonon drag and polarons are left out, and whether the crystal can be so doped or so heated isn't calculated.", "The remaining notes are on the crystal's structure and ground state.", "The gap of a halide in r²SCAN is typically 25 to 35% too narrow, by our tests."], "caution": "Some of these results are doubtful; see the notes after them.", "structure": {"cell": {"a": 6.675, "c": 9.674}, "sites": [["Rb", "2a", 0, 0, 0], ["Zn", "2c", "1/3", "2/3", 0], ["Be", "6k", 0.4561, 0.0559, 0.25], ["F", "6k", 0.4249, 0.2766, 0.25], ["F", "12l", 0.0817, 0.4213, 0.1192]], "relaxed_in": "r²SCAN", "starting_structure": "a calculated one from the Materials Project"}, "values": {"net_doping_per_cm3": [1e+18, 1e+19, 1e+20, 1e+21], "seebeck_coefficient_microvolt_per_K": {"300 K": [820, 621, 423, 222], "600 K": [845, 646, 448, 246], "900 K": [856, 658, 459, 258]}, "seebeck_coefficient_with_scattering_by_density_of_states_microvolt_per_K": {"300 K": [820, 622, 424, 225], "600 K": [849, 651, 452, 251], "900 K": [860, 662, 463, 262]}, "seebeck_coefficient_by_axis_microvolt_per_K": {"a": {"300 K": [775, 577, 378, 176], "600 K": [810, 612, 413, 211], "900 K": [832, 634, 435, 234]}, "c": {"300 K": [825, 627, 428, 227], "600 K": [null, null, null, null], "900 K": [null, null, null, null]}}, "conductivity_over_relaxation_time_1e18_per_ohm_m_s": {"300 K": [0.0019, 0.018, 0.18, 1.8], "600 K": [null, null, null, null], "900 K": [null, null, null, null]}, "conductivity_over_relaxation_time_by_axis_1e18_per_ohm_m_s": {"a": {"300 K": [0.00029, 0.0029, 0.029, 0.25], "600 K": [0.00014, 0.0014, 0.014, 0.13], "900 K": [8.9e-05, 0.00089, 0.0088, 0.082]}, "c": {"300 K": [0.005, 0.05, 0.5, 4.8], "600 K": [null, null, null, null], "900 K": [null, null, null, null]}}, "fermi_level_below_the_valence_band_top_eV": {"300 K": [-0.2, -0.14, -0.08, -0.02], "600 K": [-0.44, -0.32, -0.2, -0.08], "900 K": [-0.69, -0.51, -0.33, -0.15]}, "conductivity_mass_in_electron_masses": {"300 K": [15, 15, 15, 16], "600 K": [null, null, null, null], "900 K": [null, null, null, null]}, "seebeck_mass_in_electron_masses": {"300 K": [13, 13, 12, 12], "600 K": [7.6, 7.6, 7.5, 7.1], "900 K": [5.5, 5.5, 5.5, 5.2]}, "highest_power_factor_over_relaxation_time_1e10_W_per_m_K2_s": {"300 K": 8.7, "600 K": null, "900 K": null}, "doping_at_that_power_factor_per_cm3": {"300 K": 1e+21, "600 K": null, "900 K": null}, "seebeck_coefficient_at_that_power_factor_microvolt_per_K": {"300 K": 222, "600 K": null, "900 K": null}, "gap_of_these_bands_eV": 8.8}, "ground_state": {"method": "r²SCAN", "program": "dft", "energy_above_hull_meV_per_atom": 0, "magnetic_order": "none"}, "notes_on_the_results": {"notes": ["The holes are so heavy that they may hop rather than move in bands, which the calculation assumes.", "The bands are r²SCAN's, corrected by a fit to HSE06's own levels at 36 k-points. Near the edges the fit misses a point that is left out of it by about 3 meV, on average.", "The bands have a gap of 8.80 eV, against a gap of 7.03 eV in r²SCAN with spin–orbit coupling.", "Within 0.3 eV of their top, the valence bands have maxima at M (one valley), at K (2 valleys, in one spin–orbit branch, 0.02 eV lower), at Γ (one valley, 0.02 eV lower), at H (2 valleys, 0.10 eV lower) and further off at other points. Valleys with a barrier of under 15 meV between them count as one. Where the coupling parts the spins, a valley that is named for a point may lie beside it. Where two bands cross, the interpolation can make the crossing look like a valley.", "The sums count the calculated bands' states within 1.2 eV of the band edges, with BoltzTraP2's limit on the Fermi function's argument (fd._FD_XMAX) set to 60. For the second set, our script finds the mean squared velocity at each energy in bins of 0.005 meV, on up to eight randomly shifted k-meshes.", "BoltzTraP2 interpolated the bands from 99 k-points that symmetry leaves distinct, and misses further points near the edges by about 1 meV. The crystal's lattice planes lie up to 9.7 Å apart, so each k-point near a band edge was put on a line of 16 across the zone, at right angles to those planes. As a check, the sums were repeated with lines of half as many, and with a Fourier series that is smoother from one line to the next, each time with other random shifts. That changes the given tables of Seebeck coefficients and conductivities by 4% or less, with a coefficient's size taken as at least 86 μV/K and at most 500. Any that it changes by over 5%, or doesn't give, is null, as is an axis's coefficient wherever its conductivity is. So is any mass or power factor that rests on one, or itself changes by over 10%, or whose best doping isn't settled.", "The values without an axis are for grains of all orientations side by side. It can conduct under 5% as well in the plane of a and b as it does at best, so the coefficient there is of little use.", "The highest power factor is sought among the dopings of 10¹⁷ to 10²¹ per cm³ that give the coefficient the carriers' own sign, and leave the Fermi level within 0.5 eV of the gap. At 300 K it is still rising at one of those limits."]}, "run_times": {"this_property": ["r²SCAN+SOC single point with band energies, 3 runs (28 atoms, 48 k-points): from 29 s (bands at 6 k-points) to 49 s (bands at 21 k-points) on 16 vCPUs, summing to 1.9 min.", "Gaussian-process model of a hybrid's correction to the bands, 3 runs: 1 to 2 s each on 4 vCPUs (Intel Xeon), summing to 4 s.", "HSE06+SOC single point with band energies, 5 runs (28 atoms, 18 k-points, bands at 6 k-points, light settings): 2.0 to 6.6 min each on 32 vCPUs, summing to 19 min.", "r²SCAN+SOC single point with band energies (28 atoms, 48 k-points, bands at 70 k-points): 4.1 min on 16 vCPUs (Intel Xeon).", "BoltzTraP2, band interpolation and Boltzmann transport, 3 runs (28 atoms, 44 bands): from 54 s to 57 s (both of those: 99 irreducible k-points) on 4 vCPUs (Intel Xeon), summing to 2.8 min.", "BoltzTraP2, band interpolation and search for valleys (28 atoms, 44 bands, 35 irreducible k-points): 2 s on 4 vCPUs (Intel Xeon).", "Together these used 12 vCPU-hours."]}}